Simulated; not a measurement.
{"material": "amorphous Dy₀.₆Al₀.₄O₁.₅ on 4H-SiC", "family": "amorphous insulators on GaN and silicon carbide", "design": {"channel": "4H-SiC", "host": "Dy", "guest": "Al", "share": 0.4, "nitrogen": 0}, "what": "one periodic stack of amorphous Dy₀.₆Al₀.₄O₁.₅ and 4H-SiC(0001), with two interfaces", "formula": "Al16Dy24C120H24O72Si120", "method": "Quenched from the melt with the learned potential PET-MAD, and partly relaxed in r²SCAN (our DFT code) with the channel's inner planes held. The barriers use this stack's line-up, HSE06 edges for the channel, and dielectric-dependent PBE0 edges for the vibrating glass. The channel is two mirrored halves, whose backs are capped with hydrogen and face each other across a gap.", "check_against_measurements": {"summary": "Barriers for holes were compared with 18 photoemission values from three groups, mostly of simple oxides on GaN. A change of insulator within one group's values was 0.63 eV off, against 1.03 eV for predicting no change, but among the metal oxides alone it was hardly better than predicting no change. Barriers for electrons failed the same check (1.6 eV off, no better than no change), and oxynitrides, the interface's own dipole and the other properties are unchecked.", "properties": {"barrier for holes": {"bar": "missed, with an error in a change of 0.63 eV, where 0.5 was allowed and predicting no change gives 1.03", "least_change_taken_as_resolved": "0.65 eV"}}, "failed": {"barrier for electrons": "an error in a change of 1.63 eV, against a bar of 0.50 and 1.60 for predicting no change"}}, "known_limit": "Against 12 measured cases on GaN and SiC, ten of this method's conduction edges were within about 0.8 eV, as often high as low. MgO's was about 3 eV too low, and that of an oxide of Al and Ti 1.5 eV too high. So a change in the barrier for electrons between insulators was no better than predicting none. Where our DFT code holds a lanthanide's 4f shell in the core, it uses pslibrary's PAW files with an added f projector. That projector was set by agreement with VASP, so a repeat in VASP isn't wholly independent.", "caveats": ["The learned potential treated Dy as Y. DFT has Dy with its 4f shell in the core, so the edges leave out any 4f levels.", "By our own rule, a cell is partly crystallised if its cations' strongest Bragg peak is over half a perfect crystal's. Glassy ones have 0.15 to 0.4 of it, and some lie between.", "The hybrid's gaps of these glasses can miss those of real films by about 2 eV either way. Silica's is 9.9 eV against a measured 8.9 (Afanas'ev and Stesmans, 2000), and MgO's barriers on GaN are 2.3 eV for holes and 0.1 for electrons, against a measured 1.2 and 2.8 (Supardan and colleagues, 2019)."], "quench_ps": 13.8, "partly_crystallised": false, "strongest_bragg_peak_of_the_cations": 0.156, "barriers_ev": {"electrons": 0.6, "holes": 2.52}, "r2scan_gap_at_one_k_point_ev": 3.117, "largest_force_left_ev_angstrom": 0.188, "structure_from_learned_potential": {"lattice_angstrom": [[9.228, 5.328, 0.0], [-9.228, 5.328, 0.0], [0.0, 0.0, 44.463]], "sites_fractional": [["Si", 0.9993, 0.5027, 0.6172], ["Si", 0.1671, 0.8322, 0.6148], ["Si", 0.9999, 0.0014, 0.6177], ["Si", 0.1677, 0.3367, 0.6178], ["Si", 0.3357, 0.67, 0.6154], ["Si", 0.3294, 0.1629, 0.6171], ["Si", 0.502, 0.5022, 0.616], ["Si", 0.6688, 0.8314, 0.6176], ["Si", 0.4978, 0.9966, 0.6165], ["Si", 0.6751, 0.3383, 0.6164], ["Si", 0.8331, 0.6686, 0.6144], ["Si", 0.8297, 0.1636, 0.618], ["C", 0.1665, 0.6651, 0.6018], ["C", 0.3336, 1.0, 0.6019], ["C", 0.1667, 0.1694, 0.6031], ["C", 0.3346, 0.5012, 0.6028], ["C", 0.5033, 0.8344, 0.6021], ["C", 0.5012, 0.3328, 0.604], ["C", 0.6662, 0.6665, 0.6013], ["C", 0.8328, 0.0001, 0.6032], ["C", 0.6653, 0.1661, 0.6033], ["C", 0.8363, 0.503, 0.6014], ["C", 0.0011, 0.8353, 0.6021], ["C", 0.9982, 0.3333, 0.604], ["Si", 0.1662, 0.6659, 0.5595], ["Si", 0.3335, 0.0002, 0.5596], ["Si", 0.1664, 0.1672, 0.5603], ["Si", 0.3334, 0.5, 0.5599], ["Si", 0.501, 0.8337, 0.5598], ["Si", 0.5001, 0.3331, 0.5603], ["Si", 0.6663, 0.6668, 0.5593], ["Si", 0.8331, 0.0001, 0.5604], ["Si", 0.6663, 0.1663, 0.5602], ["Si", 0.834, 0.5004, 0.5593], ["Si", 0.0002, 0.834, 0.5596], ["Si", 0.9995, 0.333, 0.5605], ["C", 0.1667, 0.5, 0.5457], ["C", 0.3333, 0.8333, 0.5457], ["C", 0.1667, 1.0, 0.5457], ["C", 0.3333, 0.3333, 0.5457], ["C", 0.5, 0.6667, 0.5457], ["C", 0.5, 0.1667, 0.5457], ["C", 0.6667, 0.5, 0.5457], ["C", 0.8333, 0.8333, 0.5457], ["C", 0.6667, 1.0, 0.5457], ["C", 0.8333, 0.3333, 0.5457], ["C", 0.0, 0.6667, 0.5457], ["C", 0.0, 0.1667, 0.5457], ["Si", 0.1667, 0.5, 0.5031], ["Si", 0.3333, 0.8333, 0.5031], ["Si", 0.1667, 1.0, 0.5031], ["Si", 0.3333, 0.3333, 0.5031], ["Si", 0.5, 0.6667, 0.5031], ["Si", 0.5, 0.1667, 0.5031], ["Si", 0.6667, 0.5, 0.5031], ["Si", 0.8333, 0.8333, 0.5031], ["Si", 0.6667, 1.0, 0.5031], ["Si", 0.8333, 0.3333, 0.5031], ["Si", 0.0, 0.6667, 0.5031], ["Si", 0.0, 0.1667, 0.5031], ["C", 0.1667, 0.6667, 0.4889], ["C", 0.3333, 0.0, 0.4889], ["C", 0.1667, 0.1667, 0.4889], ["C", 0.3333, 0.5, 0.4889], ["C", 0.5, 0.8333, 0.4889], ["C", 0.5, 0.3333, 0.4889], ["C", 0.6667, 0.6667, 0.4889], ["C", 0.8333, 0.0, 0.4889], ["C", 0.6667, 0.1667, 0.4889], ["C", 0.8333, 0.5, 0.4889], ["C", 0.0, 0.8333, 0.4889], ["C", 0.0, 0.3333, 0.4889], ["Si", 0.1667, 0.6667, 0.4464], ["Si", 0.3333, 0.0, 0.4464], ["Si", 0.1667, 0.1667, 0.4464], ["Si", 0.3333, 0.5, 0.4464], ["Si", 0.5, 0.8333, 0.4464], ["Si", 0.5, 0.3333, 0.4464], ["Si", 0.6667, 0.6667, 0.4464], ["Si", 0.8333, 0.0, 0.4464], ["Si", 0.6667, 0.1667, 0.4464], ["Si", 0.8333, 0.5, 0.4464], ["Si", 0.0, 0.8333, 0.4464], ["Si", 0.0, 0.3333, 0.4464], ["C", 1.0, 0.5, 0.4324], ["C", 0.1667, 0.8333, 0.4324], ["C", 0.0, 0.0, 0.4324], ["C", 0.1667, 0.3333, 0.4324], ["C", 0.3333, 0.6667, 0.4324], ["C", 0.3333, 0.1667, 0.4324], ["C", 0.5, 0.5, 0.4324], ["C", 0.6667, 0.8333, 0.4324], ["C", 0.5, 1.0, 0.4324], ["C", 0.6667, 0.3333, 0.4324], ["C", 0.8333, 0.6667, 0.4324], ["C", 0.8333, 0.1667, 0.4324], ["Si", 1.0, 0.5, 0.3898], ["Si", 0.1667, 0.8333, 0.3898], ["Si", 0.0, 0.0, 0.3898], ["Si", 0.1667, 0.3333, 0.3898], ["Si", 0.3333, 0.6667, 0.3898], ["Si", 0.3333, 0.1667, 0.3898], ["Si", 0.5, 0.5, 0.3898], ["Si", 0.6667, 0.8333, 0.3898], ["Si", 0.5, 1.0, 0.3898], ["Si", 0.6667, 0.3333, 0.3898], ["Si", 0.8333, 0.6667, 0.3898], ["Si", 0.8333, 0.1667, 0.3898], ["C", 0.1667, 0.6667, 0.3756], ["C", 0.3333, 0.0, 0.3756], ["C", 0.1667, 0.1667, 0.3756], ["C", 0.3333, 0.5, 0.3756], ["C", 0.5, 0.8333, 0.3756], ["C", 0.5, 0.3333, 0.3756], ["C", 0.6667, 0.6667, 0.3756], ["C", 0.8333, 0.0, 0.3756], ["C", 0.6667, 0.1667, 0.3756], ["C", 0.8333, 0.5, 0.3756], ["C", 0.0, 0.8333, 0.3756], ["C", 0.0, 0.3333, 0.3756], ["H", 0.1667, 0.6667, 0.3516], ["H", 0.3333, 0.0, 0.3516], ["H", 0.1667, 0.1667, 0.3516], ["H", 0.3333, 0.5, 0.3516], ["H", 0.5, 0.8333, 0.3516], ["H", 0.5, 0.3333, 0.3516], ["H", 0.6667, 0.6667, 0.3516], ["H", 0.8333, 0.0, 0.3516], ["H", 0.6667, 0.1667, 0.3516], ["H", 0.8333, 0.5, 0.3516], ["H", 0.0, 0.8333, 0.3516], ["H", 0.0, 0.3333, 0.3516], ["Si", 0.0001, 0.5046, 0.0001], ["Si", 0.1667, 0.8393, 0.9987], ["Si", 0.997, 0.0041, 0.9989], ["Si", 0.1673, 0.3408, 0.9993], ["Si", 0.3314, 0.6722, 0.9993], ["Si", 0.3344, 0.1775, 0.9984], ["Si", 0.5002, 0.5044, 0.0008], ["Si", 0.6661, 0.8342, 0.002], ["Si", 0.4959, 0.9989, 0.9984], ["Si", 0.6664, 0.3386, 0.9998], ["Si", 0.8365, 0.67, 0.0033], ["Si", 0.8319, 0.1753, 0.9989], ["C", 0.1661, 0.6719, 0.0138], ["C", 0.3334, 0.0062, 0.0124], ["C", 0.1654, 0.1718, 0.0132], ["C", 0.3342, 0.5062, 0.0137], ["C", 0.4986, 0.835, 0.0138], ["C", 0.5006, 0.3386, 0.014], ["C", 0.6673, 0.669, 0.0155], ["C", 0.8312, 0.0059, 0.0132], ["C", 0.6628, 0.1679, 0.0131], ["C", 0.8345, 0.5018, 0.0149], ["C", 0.0022, 0.8395, 0.0142], ["C", 0.9993, 0.3374, 0.0137], ["Si", 0.1665, 0.6677, 0.0565], ["Si", 0.3334, 0.0013, 0.0558], ["Si", 0.1665, 0.1675, 0.056], ["Si", 0.3334, 0.5011, 0.0565], ["Si", 0.4993, 0.8334, 0.0566], ["Si", 0.4998, 0.3338, 0.0566], ["Si", 0.6664, 0.6667, 0.0575], ["Si", 0.8333, 0.0017, 0.0564], ["Si", 0.6656, 0.1664, 0.0561], ["Si", 0.8337, 0.4999, 0.0571], ["Si", 0.0013, 0.8349, 0.0567], ["Si", 0.9998, 0.3337, 0.0564], ["C", 0.1667, 0.5, 0.0707], ["C", 0.3333, 0.8333, 0.0707], ["C", 0.1667, 1.0, 0.0707], ["C", 0.3333, 0.3333, 0.0707], ["C", 0.5, 0.6667, 0.0707], ["C", 0.5, 0.1667, 0.0707], ["C", 0.6667, 0.5, 0.0707], ["C", 0.8333, 0.8333, 0.0707], ["C", 0.6667, 1.0, 0.0707], ["C", 0.8333, 0.3333, 0.0707], ["C", 0.0, 0.6667, 0.0707], ["C", 0.0, 0.1667, 0.0707], ["Si", 0.1667, 0.5, 0.1133], ["Si", 0.3333, 0.8333, 0.1133], ["Si", 0.1667, 1.0, 0.1133], ["Si", 0.3333, 0.3333, 0.1133], ["Si", 0.5, 0.6667, 0.1133], ["Si", 0.5, 0.1667, 0.1133], ["Si", 0.6667, 0.5, 0.1133], ["Si", 0.8333, 0.8333, 0.1133], ["Si", 0.6667, 1.0, 0.1133], ["Si", 0.8333, 0.3333, 0.1133], ["Si", 0.0, 0.6667, 0.1133], ["Si", 0.0, 0.1667, 0.1133], ["C", 0.1667, 0.6667, 0.1274], ["C", 0.3333, 0.0, 0.1274], ["C", 0.1667, 0.1667, 0.1274], ["C", 0.3333, 0.5, 0.1274], ["C", 0.5, 0.8333, 0.1274], ["C", 0.5, 0.3333, 0.1274], ["C", 0.6667, 0.6667, 0.1274], ["C", 0.8333, 0.0, 0.1274], ["C", 0.6667, 0.1667, 0.1274], ["C", 0.8333, 0.5, 0.1274], ["C", 0.0, 0.8333, 0.1274], ["C", 0.0, 0.3333, 0.1274], ["Si", 0.1667, 0.6667, 0.1699], ["Si", 0.3333, 0.0, 0.1699], ["Si", 0.1667, 0.1667, 0.1699], ["Si", 0.3333, 0.5, 0.1699], ["Si", 0.5, 0.8333, 0.1699], ["Si", 0.5, 0.3333, 0.1699], ["Si", 0.6667, 0.6667, 0.1699], ["Si", 0.8333, 0.0, 0.1699], ["Si", 0.6667, 0.1667, 0.1699], ["Si", 0.8333, 0.5, 0.1699], ["Si", 0.0, 0.8333, 0.1699], ["Si", 0.0, 0.3333, 0.1699], ["C", 1.0, 0.5, 0.1839], ["C", 0.1667, 0.8333, 0.1839], ["C", 0.0, 0.0, 0.1839], ["C", 0.1667, 0.3333, 0.1839], ["C", 0.3333, 0.6667, 0.1839], ["C", 0.3333, 0.1667, 0.1839], ["C", 0.5, 0.5, 0.1839], ["C", 0.6667, 0.8333, 0.1839], ["C", 0.5, 1.0, 0.1839], ["C", 0.6667, 0.3333, 0.1839], ["C", 0.8333, 0.6667, 0.1839], ["C", 0.8333, 0.1667, 0.1839], ["Si", 1.0, 0.5, 0.2265], ["Si", 0.1667, 0.8333, 0.2265], ["Si", 0.0, 0.0, 0.2265], ["Si", 0.1667, 0.3333, 0.2265], ["Si", 0.3333, 0.6667, 0.2265], ["Si", 0.3333, 0.1667, 0.2265], ["Si", 0.5, 0.5, 0.2265], ["Si", 0.6667, 0.8333, 0.2265], ["Si", 0.5, 1.0, 0.2265], ["Si", 0.6667, 0.3333, 0.2265], ["Si", 0.8333, 0.6667, 0.2265], ["Si", 0.8333, 0.1667, 0.2265], ["C", 0.1667, 0.6667, 0.2407], ["C", 0.3333, 0.0, 0.2407], ["C", 0.1667, 0.1667, 0.2407], ["C", 0.3333, 0.5, 0.2407], ["C", 0.5, 0.8333, 0.2407], ["C", 0.5, 0.3333, 0.2407], ["C", 0.6667, 0.6667, 0.2407], ["C", 0.8333, 0.0, 0.2407], ["C", 0.6667, 0.1667, 0.2407], ["C", 0.8333, 0.5, 0.2407], ["C", 0.0, 0.8333, 0.2407], ["C", 0.0, 0.3333, 0.2407], ["H", 0.1667, 0.6667, 0.2648], ["H", 0.3333, 0.0, 0.2648], ["H", 0.1667, 0.1667, 0.2648], ["H", 0.3333, 0.5, 0.2648], ["H", 0.5, 0.8333, 0.2648], ["H", 0.5, 0.3333, 0.2648], ["H", 0.6667, 0.6667, 0.2648], ["H", 0.8333, 0.0, 0.2648], ["H", 0.6667, 0.1667, 0.2648], ["H", 0.8333, 0.5, 0.2648], ["H", 0.0, 0.8333, 0.2648], ["H", 0.0, 0.3333, 0.2648], ["O", 0.3376, 0.6836, 0.6522], ["Dy", 0.6835, 0.6893, 0.8682], ["O", 0.1586, 0.3913, 0.7189], ["Dy", 0.3393, 0.532, 0.6876], ["O", 0.2888, 0.309, 0.7696], ["Al", 0.3168, 0.8225, 0.6734], ["O", 0.1392, 0.6303, 0.8494], ["O", 0.9548, 0.0397, 0.7766], ["O", 0.8232, 0.1896, 0.9613], ["O", 0.8668, 0.4439, 0.9107], ["O", 0.2521, 0.6817, 0.7044], ["O", 0.7166, 0.1021, 0.7928], ["Dy", 0.854, 0.279, 0.7628], ["O", 0.7109, 0.5415, 0.6989], ["O", 0.1781, 0.8296, 0.6515], ["O", 0.7383, 0.677, 0.9143], ["Dy", 0.9024, 0.4443, 0.8627], ["Dy", 0.1339, 0.9644, 0.6852], ["O", 0.4723, 0.8368, 0.9054], ["O", 0.9921, 0.7168, 0.6995], ["O", 0.1714, 0.8429, 0.9613], ["Dy", 0.4974, 0.2849, 0.7524], ["O", 0.11, 0.0971, 0.7237], ["O", 0.7157, 0.3727, 0.8341], ["O", 0.0859, 0.703, 0.7538], ["Dy", 0.9459, 0.6678, 0.9246], ["O", 0.4631, 0.5329, 0.8849], ["O", 0.3793, 0.0559, 0.7715], ["Al", 0.9398, 0.7654, 0.8284], ["O", 0.7561, 0.9811, 0.8879], ["O", 0.8616, 0.1448, 0.7225], ["O", 0.8995, 0.6588, 0.8613], ["O", 0.7007, 0.357, 0.6532], ["Dy", 0.1273, 0.6384, 0.799], ["Dy", 0.3577, 0.87, 0.7464], ["Al", 0.6689, 0.6626, 0.6742], ["O", 0.4842, 0.9684, 0.9616], ["O", 0.5138, 0.5201, 0.9632], ["O", 0.8197, 0.6606, 0.6514], ["Dy", 0.1647, 0.0338, 0.9332], ["O", 0.2139, 0.4734, 0.9106], ["Al", 0.6316, 0.7979, 0.7328], ["Dy", 0.3183, 0.6181, 0.8748], ["O", 0.6657, 0.8161, 0.9646], ["O", 0.3348, 0.9873, 0.911], ["O", 0.9867, 0.5063, 0.6547], ["O", 0.5096, 0.5102, 0.6541], ["Dy", 0.1952, 0.0885, 0.7947], ["O", 0.1403, 0.1883, 0.8319], ["Dy", 0.1817, 0.8417, 0.8718], ["Dy", 0.9896, 0.0848, 0.8717], ["Dy", 0.7472, 0.9263, 0.8034], ["O", 0.3249, 0.9484, 0.702], ["O", 0.1784, 0.3718, 0.963], ["Dy", 0.3885, 0.3434, 0.8522], ["O", 0.8196, 0.8498, 0.7275], ["O", 0.8708, 0.644, 0.7976], ["O", 0.1752, 0.194, 0.9008], ["Al", 0.9323, 0.0341, 0.7373], ["O", 0.3867, 0.3463, 0.7131], ["O", 0.8675, 0.8778, 0.8378], ["O", 0.173, 0.3571, 0.6548], ["O", 0.6777, 0.3505, 0.9636], ["Al", 0.5817, 0.9304, 0.8726], ["O", 0.1288, 0.8743, 0.8225], ["O", 0.0049, 0.9992, 0.6537], ["O", 0.284, 0.4753, 0.8318], ["O", 0.5917, 0.2239, 0.7142], ["O", 0.8176, 0.1599, 0.6552], ["Al", 0.1617, 0.5178, 0.9436], ["O", 0.6112, 0.5133, 0.7685], ["Al", 0.4965, 0.1355, 0.8961], ["O", 0.924, 0.4567, 0.7136], ["O", 0.485, 0.976, 0.6538], ["Al", 0.7749, 0.3098, 0.9382], ["Al", 0.101, 0.3341, 0.8258], ["O", 0.6181, 0.7664, 0.7716], ["Dy", 0.5687, 0.1579, 0.8152], ["O", 0.0048, 0.5058, 0.9625], ["Al", 0.3294, 0.8406, 0.9351], ["Dy", 0.6397, 0.0745, 0.6922], ["Dy", 0.8274, 0.6502, 0.7434], ["Al", 0.6937, 0.4823, 0.8042], ["O", 0.5585, 0.8033, 0.8452], ["O", 0.5141, 0.0472, 0.8614], ["O", 0.6532, 0.1646, 0.9148], ["Dy", 0.6815, 0.9872, 0.9339], ["O", 0.0381, 0.8868, 0.897], ["O", 0.3357, 0.201, 0.9621], ["O", 0.5875, 0.5414, 0.8271], ["O", 0.4147, 0.233, 0.8148], ["O", 0.5561, 0.6673, 0.7049], ["Dy", 0.5114, 0.3136, 0.6796], ["Al", 0.2243, 0.2837, 0.7327], ["Dy", 0.3543, 0.3807, 0.9246], ["O", 0.3233, 0.1529, 0.654], ["O", 0.4649, 0.2776, 0.8918], ["Dy", 0.438, 0.5609, 0.7904], ["O", 0.3135, 0.6763, 0.9616], ["O", 0.9722, 0.2789, 0.8552], ["Dy", 0.9879, 0.3209, 0.6847], ["O", 0.0314, 0.3968, 0.796], ["O", 0.5633, 0.913, 0.7263], ["O", 0.3306, 0.6991, 0.7806], ["O", 0.7015, 0.3436, 0.7772], ["Al", 0.0791, 0.6328, 0.7178], ["O", 0.9879, 0.9983, 0.9627], ["Al", 0.8625, 0.5498, 0.6771], ["O", 0.6717, 0.8116, 0.6539], ["O", 0.175, 0.7025, 0.9123], ["O", 0.8296, 0.6679, 0.9666], ["Al", 0.6782, 0.667, 0.95]]}, "structure_after_r2scan": {"lattice_angstrom": [[9.228, 5.328, 0.0], [-9.228, 5.328, 0.0], [0.0, 0.0, 44.463]], "sites_fractional": [["Si", 0.9989, 0.5005, 0.6169], ["Si", 0.1661, 0.8296, 0.615], ["Si", 0.9992, 0.9986, 0.618], ["Si", 0.1648, 0.3334, 0.6179], ["Si", 0.3346, 0.6671, 0.6156], ["Si", 0.3278, 0.1594, 0.6171], ["Si", 0.4998, 0.4986, 0.616], ["Si", 0.6674, 0.8287, 0.618], ["Si", 0.4961, 0.9935, 0.6168], ["Si", 0.6756, 0.3371, 0.6162], ["Si", 0.8318, 0.6658, 0.6146], ["Si", 0.8285, 0.1613, 0.6183], ["C", 0.1664, 0.6634, 0.6018], ["C", 0.3324, 0.9972, 0.6019], ["C", 0.1654, 0.1669, 0.6032], ["C", 0.3328, 0.4984, 0.603], ["C", 0.5023, 0.8319, 0.6024], ["C", 0.5002, 0.3301, 0.604], ["C", 0.6648, 0.664, 0.6016], ["C", 0.832, 0.9977, 0.6036], ["C", 0.6641, 0.1637, 0.6035], ["C", 0.836, 0.5018, 0.6011], ["C", 0.0, 0.8327, 0.6024], ["C", 0.9966, 0.3308, 0.6039], ["Si", 0.1662, 0.6657, 0.5596], ["Si", 0.3334, 0.9997, 0.5597], ["Si", 0.1661, 0.1668, 0.5604], ["Si", 0.3331, 0.4996, 0.56], ["Si", 0.5009, 0.8333, 0.5599], ["Si", 0.4999, 0.3325, 0.5603], ["Si", 0.666, 0.6664, 0.5595], ["Si", 0.833, 0.9996, 0.5606], ["Si", 0.666, 0.1657, 0.5603], ["Si", 0.8341, 0.5004, 0.5593], ["Si", 0.0001, 0.8335, 0.5598], ["Si", 0.9991, 0.3325, 0.5605], ["C", 0.1667, 0.5, 0.5457], ["C", 0.3333, 0.8333, 0.5457], ["C", 0.1667, 1.0, 0.5457], ["C", 0.3333, 0.3333, 0.5457], ["C", 0.5, 0.6667, 0.5457], ["C", 0.5, 0.1667, 0.5457], ["C", 0.6667, 0.5, 0.5457], ["C", 0.8333, 0.8333, 0.5457], ["C", 0.6667, 1.0, 0.5457], ["C", 0.8333, 0.3333, 0.5457], ["C", 0.0, 0.6667, 0.5457], ["C", 0.0, 0.1667, 0.5457], ["Si", 0.1667, 0.5, 0.5031], ["Si", 0.3333, 0.8333, 0.5031], ["Si", 0.1667, 1.0, 0.5031], ["Si", 0.3333, 0.3333, 0.5031], ["Si", 0.5, 0.6667, 0.5031], ["Si", 0.5, 0.1667, 0.5031], ["Si", 0.6667, 0.5, 0.5031], ["Si", 0.8333, 0.8333, 0.5031], ["Si", 0.6667, 1.0, 0.5031], ["Si", 0.8333, 0.3333, 0.5031], ["Si", 0.0, 0.6667, 0.5031], ["Si", 0.0, 0.1667, 0.5031], ["C", 0.1667, 0.6667, 0.4889], ["C", 0.3333, 0.0, 0.4889], ["C", 0.1667, 0.1667, 0.4889], ["C", 0.3333, 0.5, 0.4889], ["C", 0.5, 0.8333, 0.4889], ["C", 0.5, 0.3333, 0.4889], ["C", 0.6667, 0.6667, 0.4889], ["C", 0.8333, 0.0, 0.4889], ["C", 0.6667, 0.1667, 0.4889], ["C", 0.8333, 0.5, 0.4889], ["C", 0.0, 0.8333, 0.4889], ["C", 0.0, 0.3333, 0.4889], ["Si", 0.1667, 0.6667, 0.4464], ["Si", 0.3333, 0.0, 0.4464], ["Si", 0.1667, 0.1667, 0.4464], ["Si", 0.3333, 0.5, 0.4464], ["Si", 0.5, 0.8333, 0.4464], ["Si", 0.5, 0.3333, 0.4464], ["Si", 0.6667, 0.6667, 0.4464], ["Si", 0.8333, 0.0, 0.4464], ["Si", 0.6667, 0.1667, 0.4464], ["Si", 0.8333, 0.5, 0.4464], ["Si", 0.0, 0.8333, 0.4464], ["Si", 0.0, 0.3333, 0.4464], ["C", 1.0, 0.5, 0.4324], ["C", 0.1667, 0.8333, 0.4324], ["C", 0.0, 0.0, 0.4324], ["C", 0.1667, 0.3333, 0.4324], ["C", 0.3333, 0.6667, 0.4324], ["C", 0.3333, 0.1667, 0.4324], ["C", 0.5, 0.5, 0.4324], ["C", 0.6667, 0.8333, 0.4324], ["C", 0.5, 1.0, 0.4324], ["C", 0.6667, 0.3333, 0.4324], ["C", 0.8333, 0.6667, 0.4324], ["C", 0.8333, 0.1667, 0.4324], ["Si", 1.0, 0.5, 0.3898], ["Si", 0.1667, 0.8333, 0.3898], ["Si", 0.0, 0.0, 0.3898], ["Si", 0.1667, 0.3333, 0.3898], ["Si", 0.3333, 0.6667, 0.3898], ["Si", 0.3333, 0.1667, 0.3898], ["Si", 0.5, 0.5, 0.3898], ["Si", 0.6667, 0.8333, 0.3898], ["Si", 0.5, 1.0, 0.3898], ["Si", 0.6667, 0.3333, 0.3898], ["Si", 0.8333, 0.6667, 0.3898], ["Si", 0.8333, 0.1667, 0.3898], ["C", 0.1667, 0.6667, 0.3756], ["C", 0.3333, 0.0, 0.3756], ["C", 0.1667, 0.1667, 0.3756], ["C", 0.3333, 0.5, 0.3756], ["C", 0.5, 0.8333, 0.3756], ["C", 0.5, 0.3333, 0.3756], ["C", 0.6667, 0.6667, 0.3756], ["C", 0.8333, 0.0, 0.3756], ["C", 0.6667, 0.1667, 0.3756], ["C", 0.8333, 0.5, 0.3756], ["C", 0.0, 0.8333, 0.3756], ["C", 0.0, 0.3333, 0.3756], ["H", 0.1667, 0.6667, 0.3516], ["H", 0.3333, 0.0, 0.3516], ["H", 0.1667, 0.1667, 0.3516], ["H", 0.3333, 0.5, 0.3516], ["H", 0.5, 0.8333, 0.3516], ["H", 0.5, 0.3333, 0.3516], ["H", 0.6667, 0.6667, 0.3516], ["H", 0.8333, 0.0, 0.3516], ["H", 0.6667, 0.1667, 0.3516], ["H", 0.8333, 0.5, 0.3516], ["H", 0.0, 0.8333, 0.3516], ["H", 0.0, 0.3333, 0.3516], ["Si", 0.0004, 0.502, 0.0], ["Si", 0.1673, 0.8356, 0.9985], ["Si", 0.9989, 0.0016, 0.998], ["Si", 0.1674, 0.3388, 0.9993], ["Si", 0.3316, 0.6683, 0.9995], ["Si", 0.3334, 0.1731, 0.9983], ["Si", 0.5006, 0.5014, 0.0006], ["Si", 0.6666, 0.8302, 0.0018], ["Si", 0.4974, 0.9958, 0.9983], ["Si", 0.6666, 0.3353, 0.9997], ["Si", 0.8377, 0.6672, 0.0022], ["Si", 0.833, 0.1725, 0.9993], ["C", 0.1666, 0.6692, 0.0138], ["C", 0.334, 0.0033, 0.0122], ["C", 0.1654, 0.1695, 0.013], ["C", 0.335, 0.5035, 0.0138], ["C", 0.4996, 0.832, 0.0139], ["C", 0.5002, 0.3352, 0.0137], ["C", 0.6685, 0.6659, 0.0152], ["C", 0.8325, 0.0028, 0.0128], ["C", 0.6635, 0.1654, 0.0131], ["C", 0.8345, 0.4997, 0.0147], ["C", 0.0025, 0.8367, 0.0137], ["C", 0.9998, 0.3353, 0.0138], ["Si", 0.1665, 0.6672, 0.0564], ["Si", 0.3335, 0.0008, 0.0557], ["Si", 0.1662, 0.167, 0.0558], ["Si", 0.3336, 0.5007, 0.0565], ["Si", 0.4995, 0.8329, 0.0565], ["Si", 0.4998, 0.3333, 0.0563], ["Si", 0.6666, 0.666, 0.0572], ["Si", 0.8336, 0.0011, 0.0561], ["Si", 0.6656, 0.1659, 0.0561], ["Si", 0.8338, 0.4996, 0.0568], ["Si", 0.0012, 0.8344, 0.0563], ["Si", 0.9998, 0.3334, 0.0564], ["C", 0.1667, 0.5, 0.0707], ["C", 0.3333, 0.8333, 0.0707], ["C", 0.1667, 1.0, 0.0707], ["C", 0.3333, 0.3333, 0.0707], ["C", 0.5, 0.6667, 0.0707], ["C", 0.5, 0.1667, 0.0707], ["C", 0.6667, 0.5, 0.0707], ["C", 0.8333, 0.8333, 0.0707], ["C", 0.6667, 1.0, 0.0707], ["C", 0.8333, 0.3333, 0.0707], ["C", 0.0, 0.6667, 0.0707], ["C", 0.0, 0.1667, 0.0707], ["Si", 0.1667, 0.5, 0.1133], ["Si", 0.3333, 0.8333, 0.1133], ["Si", 0.1667, 1.0, 0.1133], ["Si", 0.3333, 0.3333, 0.1133], ["Si", 0.5, 0.6667, 0.1133], ["Si", 0.5, 0.1667, 0.1133], ["Si", 0.6667, 0.5, 0.1133], ["Si", 0.8333, 0.8333, 0.1133], ["Si", 0.6667, 1.0, 0.1133], ["Si", 0.8333, 0.3333, 0.1133], ["Si", 0.0, 0.6667, 0.1133], ["Si", 0.0, 0.1667, 0.1133], ["C", 0.1667, 0.6667, 0.1274], ["C", 0.3333, 0.0, 0.1274], ["C", 0.1667, 0.1667, 0.1274], ["C", 0.3333, 0.5, 0.1274], ["C", 0.5, 0.8333, 0.1274], ["C", 0.5, 0.3333, 0.1274], ["C", 0.6667, 0.6667, 0.1274], ["C", 0.8333, 0.0, 0.1274], ["C", 0.6667, 0.1667, 0.1274], ["C", 0.8333, 0.5, 0.1274], ["C", 0.0, 0.8333, 0.1274], ["C", 0.0, 0.3333, 0.1274], ["Si", 0.1667, 0.6667, 0.1699], ["Si", 0.3333, 0.0, 0.1699], ["Si", 0.1667, 0.1667, 0.1699], ["Si", 0.3333, 0.5, 0.1699], ["Si", 0.5, 0.8333, 0.1699], ["Si", 0.5, 0.3333, 0.1699], ["Si", 0.6667, 0.6667, 0.1699], ["Si", 0.8333, 0.0, 0.1699], ["Si", 0.6667, 0.1667, 0.1699], ["Si", 0.8333, 0.5, 0.1699], ["Si", 0.0, 0.8333, 0.1699], ["Si", 0.0, 0.3333, 0.1699], ["C", 1.0, 0.5, 0.1839], ["C", 0.1667, 0.8333, 0.1839], ["C", 0.0, 0.0, 0.1839], ["C", 0.1667, 0.3333, 0.1839], ["C", 0.3333, 0.6667, 0.1839], ["C", 0.3333, 0.1667, 0.1839], ["C", 0.5, 0.5, 0.1839], ["C", 0.6667, 0.8333, 0.1839], ["C", 0.5, 1.0, 0.1839], ["C", 0.6667, 0.3333, 0.1839], ["C", 0.8333, 0.6667, 0.1839], ["C", 0.8333, 0.1667, 0.1839], ["Si", 1.0, 0.5, 0.2265], ["Si", 0.1667, 0.8333, 0.2265], ["Si", 0.0, 0.0, 0.2265], ["Si", 0.1667, 0.3333, 0.2265], ["Si", 0.3333, 0.6667, 0.2265], ["Si", 0.3333, 0.1667, 0.2265], ["Si", 0.5, 0.5, 0.2265], ["Si", 0.6667, 0.8333, 0.2265], ["Si", 0.5, 1.0, 0.2265], ["Si", 0.6667, 0.3333, 0.2265], ["Si", 0.8333, 0.6667, 0.2265], ["Si", 0.8333, 0.1667, 0.2265], ["C", 0.1667, 0.6667, 0.2407], ["C", 0.3333, 0.0, 0.2407], ["C", 0.1667, 0.1667, 0.2407], ["C", 0.3333, 0.5, 0.2407], ["C", 0.5, 0.8333, 0.2407], ["C", 0.5, 0.3333, 0.2407], ["C", 0.6667, 0.6667, 0.2407], ["C", 0.8333, 0.0, 0.2407], ["C", 0.6667, 0.1667, 0.2407], ["C", 0.8333, 0.5, 0.2407], ["C", 0.0, 0.8333, 0.2407], ["C", 0.0, 0.3333, 0.2407], ["H", 0.1667, 0.6667, 0.2648], ["H", 0.3333, 0.0, 0.2648], ["H", 0.1667, 0.1667, 0.2648], ["H", 0.3333, 0.5, 0.2648], ["H", 0.5, 0.8333, 0.2648], ["H", 0.5, 0.3333, 0.2648], ["H", 0.6667, 0.6667, 0.2648], ["H", 0.8333, 0.0, 0.2648], ["H", 0.6667, 0.1667, 0.2648], ["H", 0.8333, 0.5, 0.2648], ["H", 0.0, 0.8333, 0.2648], ["H", 0.0, 0.3333, 0.2648], ["O", 0.3358, 0.6771, 0.6526], ["Dy", 0.6606, 0.6334, 0.8676], ["O", 0.1571, 0.3704, 0.7202], ["Dy", 0.3299, 0.5167, 0.6875], ["O", 0.2883, 0.2728, 0.7717], ["Al", 0.3117, 0.8128, 0.6736], ["O", 0.1332, 0.6149, 0.8498], ["O", 0.9023, 0.0321, 0.7755], ["O", 0.8257, 0.1848, 0.9617], ["O", 0.8711, 0.4335, 0.9111], ["O", 0.244, 0.6663, 0.7045], ["O", 0.6765, 0.0438, 0.8016], ["Dy", 0.8262, 0.2043, 0.7705], ["O", 0.7045, 0.5319, 0.6985], ["O", 0.177, 0.8259, 0.6518], ["O", 0.7342, 0.6692, 0.9133], ["Dy", 0.8887, 0.4113, 0.8636], ["Dy", 0.1331, 0.959, 0.6856], ["O", 0.4749, 0.8163, 0.908], ["O", 0.9888, 0.7166, 0.6995], ["O", 0.1734, 0.8375, 0.961], ["Dy", 0.4923, 0.2481, 0.7498], ["O", 0.0971, 0.0724, 0.7271], ["O", 0.6948, 0.3318, 0.8359], ["O", 0.0841, 0.692, 0.7542], ["Dy", 0.946, 0.658, 0.9219], ["O", 0.4435, 0.4971, 0.8853], ["O", 0.3738, 0.0364, 0.7755], ["Al", 0.9226, 0.7193, 0.8301], ["O", 0.7567, 0.9656, 0.8887], ["O", 0.8534, 0.1303, 0.7211], ["O", 0.8677, 0.6132, 0.8628], ["O", 0.7047, 0.3599, 0.6528], ["Dy", 0.1112, 0.6048, 0.7989], ["Dy", 0.3476, 0.8446, 0.7483], ["Al", 0.6637, 0.6553, 0.6741], ["O", 0.4892, 0.9638, 0.9616], ["O", 0.5138, 0.5146, 0.963], ["O", 0.8159, 0.6557, 0.6516], ["Dy", 0.1701, 0.0196, 0.9319], ["O", 0.2017, 0.4524, 0.9106], ["Al", 0.6194, 0.7728, 0.7345], ["Dy", 0.3073, 0.5929, 0.8745], ["O", 0.6675, 0.809, 0.9645], ["O", 0.339, 0.9721, 0.9115], ["O", 0.9874, 0.5042, 0.6542], ["O", 0.5052, 0.503, 0.6541], ["Dy", 0.1834, 0.0414, 0.7982], ["O", 0.1143, 0.1524, 0.8299], ["Dy", 0.211, 0.8519, 0.8675], ["Dy", 0.979, 0.0488, 0.8712], ["Dy", 0.7168, 0.8733, 0.8057], ["O", 0.321, 0.9322, 0.7039], ["O", 0.1781, 0.3704, 0.9631], ["Dy", 0.3525, 0.2903, 0.857], ["O", 0.8076, 0.8285, 0.7286], ["O", 0.856, 0.5977, 0.7989], ["O", 0.1804, 0.1788, 0.8974], ["Al", 0.9161, 0.0148, 0.7365], ["O", 0.3772, 0.315, 0.7137], ["O", 0.8521, 0.8352, 0.8375], ["O", 0.1656, 0.3504, 0.6549], ["O", 0.6767, 0.343, 0.9634], ["Al", 0.5801, 0.8987, 0.8746], ["O", 0.1056, 0.8234, 0.8203], ["O", 0.0044, 0.9948, 0.6542], ["O", 0.2683, 0.4416, 0.8326], ["O", 0.5919, 0.2056, 0.7114], ["O", 0.8155, 0.156, 0.6555], ["Al", 0.1589, 0.5199, 0.942], ["O", 0.6076, 0.4715, 0.7671], ["Al", 0.5014, 0.12, 0.897], ["O", 0.9168, 0.4584, 0.7108], ["O", 0.4807, 0.9703, 0.6542], ["Al", 0.7776, 0.3029, 0.939], ["Al", 0.085, 0.303, 0.8271], ["O", 0.6016, 0.7165, 0.7719], ["Dy", 0.5391, 0.1183, 0.8187], ["O", 0.0037, 0.502, 0.9626], ["Al", 0.3352, 0.828, 0.9357], ["Dy", 0.6377, 0.0498, 0.6923], ["Dy", 0.8144, 0.6255, 0.7425], ["Al", 0.6812, 0.4374, 0.8037], ["O", 0.5499, 0.7637, 0.8482], ["O", 0.509, 0.0119, 0.8642], ["O", 0.6626, 0.1586, 0.9147], ["Dy", 0.6877, 0.9815, 0.9346], ["O", 0.0509, 0.8735, 0.8929], ["O", 0.33, 0.1907, 0.9617], ["O", 0.5518, 0.4734, 0.8253], ["O", 0.3274, 0.0884, 0.8365], ["O", 0.5464, 0.6535, 0.7048], ["Dy", 0.5112, 0.3043, 0.6787], ["Al", 0.219, 0.2594, 0.7345], ["Dy", 0.3429, 0.3677, 0.9269], ["O", 0.321, 0.146, 0.6539], ["O", 0.4703, 0.2626, 0.8939], ["Dy", 0.4178, 0.5113, 0.7904], ["O", 0.3147, 0.6703, 0.9619], ["O", 0.9659, 0.2526, 0.8577], ["Dy", 0.9814, 0.3155, 0.6862], ["O", 0.0093, 0.3615, 0.7981], ["O", 0.5627, 0.8994, 0.7308], ["O", 0.3172, 0.665, 0.7806], ["O", 0.672, 0.2826, 0.7803], ["Al", 0.0732, 0.6297, 0.7173], ["O", 0.9961, 0.996, 0.9616], ["Al", 0.8583, 0.5404, 0.6765], ["O", 0.668, 0.8078, 0.6546], ["O", 0.1783, 0.6849, 0.9139], ["O", 0.8323, 0.6638, 0.9652], ["Al", 0.6786, 0.6601, 0.9495]]}, "definitions": "The barrier for holes is the channel's valence edge less the insulator's, and that for electrons is the insulator's conduction edge less the channel's. By our own rule, the glass's valence edge passes over one filled level for every 20 anions, which in oxides usually puts it 0.2 to 0.7 eV under the highest, and with nitrogen can put it further. Its conduction edge passes over up to as many empty levels that are spread over fewer than ten atoms.", "run_times": ["r²SCAN and HSE06 on the channel's crystal in our DFT code (8 atoms): 8 s on 16 vCPUs (Intel Xeon).", "melt, quench and vibrations of the glass with PET-MAD, 6 runs (105 atoms): 849 to 992 s each on 4 vCPUs (Intel Xeon).", "r²SCAN relaxation of the glass in our DFT code, 6 runs (105 atoms): 105 to 225 s each on 16 vCPUs (AMD EPYC).", "levels of the glass in our DFT code, once with HSE06 and twice with dielectric-dependent PBE0, 6 runs (105 atoms): 198 to 584 s each on 16 vCPUs (AMD EPYC, Intel Xeon).", "melt and quench of the insulator on the channel with PET-MAD, 10 runs (280 atoms): 1,098 to 1,620 s each on 16 vCPUs (AMD EPYC).", "r²SCAN relaxation of the stack in our DFT code, 10 runs (376 atoms): 215 to 518 s each on 16 vCPUs (Intel Xeon)."]}